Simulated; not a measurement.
{"formula": "Ni12InSn3", "space_group": "P4/mmm", "property": "magnetocrystalline anisotropy and orbital moments", "method": {"name": "r²SCAN with spin–orbit coupling, in the projected form, by second variation, summed by tetrahedra, without the spins' canting", "program": "dft", "known_error": "On 20 ferromagnetic metals in our tests, given their measured structures and orders, it had the measured easy direction for 16 and the anisotropy constant within a factor of two for 10, but another order can reverse its sign. r²SCAN has no unique form for spins that can tilt. On 60 random magnets with small cells, in the DFT code but with smearing, older PAW data and coarser k-meshes, the spin–orbit part in its multicollinear form, which we trust less, differed from the projected form's by a median of 21%, and had the other sign for 6."}, "notes": ["The anisotropy is for 0 K, and includes the dipolar energy. We haven't tested the orbital moments against measurements.", "An element's sites are numbered as they come in the structure."], "caution": "Some of these results are doubtful; see the notes after them.", "values": {"anisotropy_constant_MJ_per_m3": 0.022, "anisotropy_energy_meV_per_magnetic_atom": 0.0055, "easy_axis": "c", "direction_is_clear_of_the_k_point_error": false, "spin_magnetisation_T": 0.09, "orbital_moments_μB": {"spins along c": {"Ni1": 0.019, "Ni2": 0.0, "Ni3": 0.004, "Ni4": 0.022, "Ni5": 0.007}, "spins along a": {"Ni1": 0.036, "Ni2": 0.004, "Ni3": 0.011, "Ni4": 0.018, "Ni5": 0.004}}}, "structure": {"cell": {"a": 3.691, "c": 14.758}, "sites": [["Ni", "1a", 0, 0, 0], ["Ni", "1b", 0, 0, 0.5], ["Ni", "2g", 0, 0, 0.251], ["Ni", "4i", 0, 0.5, 0.1258], ["Ni", "4i", 0, 0.5, 0.3751], ["In", "1c", 0.5, 0.5, 0], ["Sn", "1d", 0.5, 0.5, 0.5], ["Sn", "2h", 0.5, 0.5, 0.2499]], "relaxed_in": "r²SCAN", "starting_structure": "a calculated one from the Alexandria database"}, "ground_state": {"method": "r²SCAN", "program": "dft", "energy_above_hull_meV_per_atom": 23, "magnetic_order": "ferromagnetic", "kind_of_order_is_decided_in_this_method": false}, "notes_on_the_results": {"notes": ["Spin–orbit coupling is added to the collinear state by second variation. In r²SCAN the spin moments within atomic spheres are Ni1 0.38, Ni2 0.05, Ni3 0.12, Ni4 0.26, Ni5 0.05 μB.", "The easy axis comes out as c. Spins at right angles to it, along a, cost 0.0055 meV per magnetic atom more, so K = 0.022 MJ/m³, to within about 0.042 from the k-points and how they are summed. K is too near its error, so which direction is easier isn't settled.", "In meV per magnetic atom, the energy along a less that along c is made of −0.0018 from spin–orbit coupling in second variation with smearing, +0.0077 from removing the smearing and −0.0004 from the dipolar fields between the atoms (without a sample's shape). Half the change in each element's spin–orbit energy is Ni −0.0019, In +0.0002, Sn −0.0005. That splits what two elements cause together equally between them, and would add up to the first part if second order were exact. The shares leave out what removing the smearing adds, so they are at best a rough guide to which element causes the anisotropy.", "Orbital moments are means over a site's atoms, projected on orthogonalised (Löwdin) atomic orbitals, in second variation, and positive where parallel to the atom's spin.", "The anisotropy field 2|K|/M would be 0.61 T and the hardness 1.85, but no field, magnetic hardness or energy product is given as a value, since K's sign isn't settled.", "The dipolar part is summed over the spin density of the run without spin–orbit coupling. It leaves out each atom's field on itself, taking an atom to be all the points that lie nearest to it.", "In its projected form, r²SCAN sees the spin density only along the direction that is being tested, so a tilt of the spins away from that direction has no exchange field. Symmetry lets the spins cant when they lie along some of these directions. The projected form leaves out the energy of that canting, which can exceed the whole anisotropy, and reverse its sign.", "The finest k-mesh has 1,600 points. The directions' energies are summed on it by tetrahedra, which have no smearing but converge more slowly with the k-mesh. The density, the spin and orbital moments and the elements' shares have a Gaussian smearing of 0.1 eV. The PAW data and the cutoff, of 528 eV, are the defaults of the DFT code.", "The remaining notes are on the crystal's structure and ground state.", "The magnetic order is undecided, since the lowest states are too close to rank with confidence. DFT often gives a metal weak moments that the real one lacks, so this one's may not be real."]}, "run_times": {"this_property": ["r²SCAN single point (16 atoms, 200 k-points, spin-polarised): 66 s on 8 vCPUs (Intel Xeon).", "NumPy and SciPy, dipolar sum over the spin density: 14 s on 8 vCPUs (Intel Xeon).", "r²SCAN single point with force-theorem magnetic anisotropy, continued from the converged state (16 atoms, 200 k-points, 1,600-point k-mesh for the non-self-consistent bands, spin-polarised): 8.1 min on 8 vCPUs (Intel Xeon).", "Together these used 75 vCPU-minutes."]}}